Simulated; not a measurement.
{"formula": "BaLa2CrO5", "space_group": "Immm", "property": "infrared spectrum", "method": {"name": "PBEsol+U (U = 2.8 eV on Cr), from the harmonic vibrations at Γ and the Born charges", "program": "dft", "known_error": "In our tests of r²SCAN on 200 measured infrared and Raman lines of 41 crystals, half of the frequencies were within 1.6% and nine in ten within 7%, soft ones worst, but no intensity was compared with a measurement; none of those tests was on a magnet or was in PBEsol+U."}, "notes": ["By symmetry, the optical modes are 3Ag + B1g + 2B2g + 3B3g, seen in Raman spectra alone; 5B1u + 5B2u + 4B3u, seen in infrared spectra alone; and Au, seen in neither.", "Only a few kinds of bond are examined in naming a mode's motion, so it may also stretch others.", "The magnetic order has less symmetry than the atoms, and the modes are averaged over its domains, so any splitting that it causes is left out.", "The lines are at their harmonic, transverse frequencies, and a negative one is imaginary. Stability away from Γ wasn't calculated. Intensities are areas, averaged over directions and for a mole of the formula as it's written. A relative one has the largest as 100, and is null where symmetry forbids the line. Brackets give the direction of the field that is absorbed. Only the main shares of the kinetic energy are given.", "The remaining notes are on the crystal's structure and ground state.", "In our tests on oxides, the gap in r²SCAN with a U missed measured ones by 0.5 eV on average, and was about as often too wide as too narrow.", "r²SCAN+U can choose the wrong magnetic order, or give one to a crystal that really has none."], "caution": "Some of these results are doubtful; see the notes after them.", "values": {"infrared_active_lines": 14, "strongest_line_cm-1": null, "as_calculated_for_the_unstable_structure": {"strongest_line_cm-1": 223, "its_intensity_km_per_mol": 1264, "total_intensity_km_per_mol": 7422, "highest_polar_longitudinal_frequency_cm-1": 754, "lines": [{"frequency_cm-1": -37, "symmetry": "B2u (∥ b)", "relative_intensity": 20, "raman_active": false, "kinetic_energy": "Cr 30%, Ba 30%, La 22%"}, {"frequency_cm-1": -36, "symmetry": "B3u (∥ a)", "relative_intensity": 10, "raman_active": false, "kinetic_energy": "Ba 74%, La 16%"}, {"frequency_cm-1": 78, "symmetry": "B2u (∥ b)", "relative_intensity": 12, "raman_active": false, "kinetic_energy": "Cr 38%, Ba 37%, O 25%"}, {"frequency_cm-1": 83, "symmetry": "B1u (∥ c)", "relative_intensity": 16, "raman_active": false, "kinetic_energy": "Ba 72%"}, {"frequency_cm-1": 123, "symmetry": "B3g", "relative_intensity": null, "raman_active": true, "kinetic_energy": "O 100%"}, {"frequency_cm-1": 125, "symmetry": "B2g", "relative_intensity": null, "raman_active": true, "kinetic_energy": "La 98%"}, {"frequency_cm-1": 141, "symmetry": "B2u (∥ b)", "relative_intensity": 13, "raman_active": false, "kinetic_energy": "O 83%"}, {"frequency_cm-1": 144, "symmetry": "B3g", "relative_intensity": null, "raman_active": true, "kinetic_energy": "O 99%"}, {"frequency_cm-1": 167, "symmetry": "Ag", "relative_intensity": null, "raman_active": true, "kinetic_energy": "La 100%"}, {"frequency_cm-1": 171, "symmetry": "B3u (∥ a)", "relative_intensity": 56, "raman_active": false, "kinetic_energy": "Cr 39%, La 31%, O 30%"}, {"frequency_cm-1": 192, "symmetry": "Au", "relative_intensity": null, "raman_active": false, "kinetic_energy": "O 100%"}, {"frequency_cm-1": 203, "symmetry": "B1u (∥ c)", "relative_intensity": 37, "raman_active": false, "kinetic_energy": "Cr 74%, O 24%", "motion": "stretches Cr–O"}, {"frequency_cm-1": 208, "symmetry": "B3g", "relative_intensity": null, "raman_active": true, "kinetic_energy": "La 99%"}, {"frequency_cm-1": 223, "symmetry": "B2u (∥ b)", "relative_intensity": 100, "raman_active": false, "kinetic_energy": "O 64%, La 17%"}, {"frequency_cm-1": 232, "symmetry": "B2g", "relative_intensity": null, "raman_active": true, "kinetic_energy": "O 98%"}, {"frequency_cm-1": 264, "symmetry": "B3u (∥ a)", "relative_intensity": 77, "raman_active": false, "kinetic_energy": "O 71%, Cr 26%"}, {"frequency_cm-1": 267, "symmetry": "B1g", "relative_intensity": null, "raman_active": true, "kinetic_energy": "O 100%"}, {"frequency_cm-1": 277, "symmetry": "B1u (∥ c)", "relative_intensity": 96, "raman_active": false, "kinetic_energy": "O 53%, La 36%"}, {"frequency_cm-1": 319, "symmetry": "B2u (∥ b)", "relative_intensity": 46, "raman_active": false, "kinetic_energy": "O 94%"}, {"frequency_cm-1": 368, "symmetry": "Ag", "relative_intensity": null, "raman_active": true, "kinetic_energy": "O 100%"}, {"frequency_cm-1": 375, "symmetry": "B1u (∥ c)", "relative_intensity": 44, "raman_active": false, "kinetic_energy": "O 96%"}, {"frequency_cm-1": 447, "symmetry": "Ag", "relative_intensity": null, "raman_active": true, "kinetic_energy": "O 100%", "motion": "stretches Cr–O"}, {"frequency_cm-1": 507, "symmetry": "B1u (∥ c)", "relative_intensity": 4, "raman_active": false, "kinetic_energy": "O 100%"}, {"frequency_cm-1": 710, "symmetry": "B3u (∥ a)", "relative_intensity": 56, "raman_active": false, "kinetic_energy": "O 77%, Cr 23%", "motion": "stretches Cr–O"}]}}, "structure": {"cell": {"a": 3.87, "b": 6.067, "c": 12.182}, "sites": [["Ba", "2a", 0, 0, 0], ["La", "4j", 0.5, 0, 0.2956], ["Cr", "2c", 0.5, 0.5, 0], ["O", "2d", 0.5, 0, 0.5], ["O", "8l", 0, 0.2446, 0.3545]], "relaxed_in": "r²SCAN+U (U = 1 eV on Cr)", "starting_structure": "a guess, made by putting other elements into a structure that a learned potential had relaxed, and scaling its cell"}, "ground_state": {"method": "r²SCAN+U", "program": "dft", "energy_above_hull_meV_per_atom": 112, "magnetic_order": "antiferromagnetic"}, "notes_on_the_results": {"notes": ["In r²SCAN+U the gap is under 0.3 eV, so the crystal was relaxed again in PBEsol+U, with a U of 2.8 eV on Cr. These results are for that crystal, and the structure that is given is the one from which it began. The new cell is 2.3% smaller, and its gap on the k-mesh is 0.39 eV.", "The second strongest line, at 277 cm⁻¹, is 96% as strong as the strongest, so a small error could make them change places. No line or strength counts as a value, since the structure is unstable.", "The Born charges, as means over directions and each element's atoms, are 2.94 for Ba, 4.00 for La, 1.99 for Cr and −2.59 for O. A line's dipole needn't follow from the mean Born charges, since their principal values run from 1.52 to 2.49 for Cr and from −3.23 to −1.41 for O.", "An imaginary frequency means that in PBEsol+U the crystal would distort along that vibration. Moving the atoms along the vibration at 37i cm⁻¹ would lower the space group to Imm2.", "The remaining notes are on the crystal's structure and ground state.", "The lowest calculated mixture of competing phases rests on the fitted energy of Cr, with which that metal's compounds are usually off by 0.1 eV for each of its atoms, and seldom by over 0.3. Alloys and other metal-rich compounds of Cr are left out in r²SCAN+U, and one of them might lower the mixture."]}, "run_times": {"this_property": ["PBEsol+U single point, 4 runs (18 atoms, spin-polarised): from 11 s (3×3×3 k-mesh, light settings) to 20 s (32 k-points) on 4 vCPUs (Intel Xeon), summing to 60 s.", "PBEsol+U single point, 2 runs (18 atoms, spin-polarised): 16 s (135 k-points) and 27 s (192 k-points) on 16 vCPUs (Intel Xeon).", "PBEsol+U search for the lowest filling of the orbitals, 2 runs (18 atoms, 8 k-points, spin-polarised, light settings): 7 to 23 s each on 4 vCPUs (Intel Xeon).", "PBEsol+U relaxation (18 atoms, 4×4×4 k-mesh, spin-polarised, 6 steps): 24 s on 16 vCPUs (Intel Xeon).", "PBEsol+U single point with band energies, 2 runs (18 atoms, 135 k-points, spin-polarised): 29 s (bands at 20 k-points) and 62 s (bands at 152 k-points) on 16 vCPUs (Intel Xeon).", "PBEsol+U DFPT Γ-point phonons, permittivity and Born charges with their ground state (18 atoms, 135 k-points, further k-points of its own for the field's response, spin-polarised): 5.5 min on 16 vCPUs (Intel Xeon).", "PBEsol+U DFPT Γ-point phonons with their ground state (18 atoms, 576 k-points, spin-polarised): 18 min on 16 vCPUs (Intel Xeon).", "Together these used 7.1 vCPU-hours."]}}